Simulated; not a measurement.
{"formula": "MgTaCo2", "space_group": "P4/mmm", "property": "altermagnetism and spin splitting", "method": {"name": "r²SCAN", "program": "dft", "known_error": "Its classing of a given order agreed with a second analysis for all 137 antiferromagnets in our tests, so it is as sure as the calculated order and structure."}, "notes": ["In the calculated order, spins are opposed in all of the Co–Co pairs at 2.78 Å and in none at 3.05 Å. The real crystal's pattern can be another.", "The values leave out spin–orbit coupling.", "The remaining notes are on the crystal's structure and ground state.", "r²SCAN puts the magnetic metals Cr, Fe and Co too low in energy beside many of their compounds, so one that has been made can seem unstable, most of all where that element is among its competing phases.", "r²SCAN can give a metal moments that are too large, or that the real one lacks, and can choose the wrong order."], "values": {"is_altermagnet": false, "largest_spin_moment_within_a_sphere_μB": 1.26}, "structure": {"cell": {"a": 3.046, "c": 6.278}, "sites": [["Mg", "1a", 0, 0, 0], ["Ta", "1b", 0, 0, 0.5], ["Co", "2h", 0.5, 0.5, 0.2788]], "relaxed_in": "r²SCAN", "starting_structure": "a calculated one from the Alexandria database"}, "ground_state": {"method": "r²SCAN", "program": "dft", "energy_above_hull_meV_per_atom": 7, "magnetic_order": "antiferromagnetic"}, "notes_on_the_results": {"notes": ["It isn't an altermagnet, since a translation takes one spin's atoms to the other's, which makes the two spins' bands the same at every k-point. None of the orders that were searched is one."]}}